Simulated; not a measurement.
{"formula": "C11H14N4", "space_group": "P-1", "property": "band gap", "method": {"name": "HSE06, without phonons or spin–orbit coupling, but for the values that name the coupling", "program": "dft", "known_error": "In our tests on crystals of molecules or rare-gas atoms, HSE06's gap was 2 to 4.6 eV narrower than our G₀W₀'s and 3.8 narrower than one measured band gap, though 0.3 above one edge of absorption."}, "notes": ["Coordinates of k are in the reciprocal axes of the conventional cell."], "values": {"band_gap_eV": 4.38, "gap_type": "indirect, but nearly direct", "valence_top_at": "zone-boundary point k = (0.5, 0.5, 0.5)", "conduction_bottom_at": "zone-boundary point k = (0.5, 0, −0.5)", "least_direct_gap_eV": 4.39, "least_direct_gap_at": "zone-boundary point k = (0.5, 0.5, 0.5)", "band_gap_with_spin_orbit_eV": 4.38}, "structure": {"cell": {"a": 8.276, "b": 8.406, "c": 8.938, "alpha": 71.22, "beta": 89.4, "gamma": 58.14}, "sites": [["C", "2i", -0.0108, 0.1915, 0.1619], ["C", "2i", 0.198, 0.6745, 0.3862], ["C", "2i", 0.207, 0.9158, 0.4307], ["C", "2i", 0.2196, 0.483, 0.3994], ["C", "2i", 0.2082, 0.2339, 0.9913], ["C", "2i", 0.243, 0.0427, 0.4893], ["C", "2i", 0.2733, 0.7137, 0.5003], ["C", "2i", 0.2855, 0.2216, 0.8508], ["C", "2i", 0.4156, 0.3051, 0.0737], ["C", "2i", 0.4345, 0.2498, 0.8276], ["C", "2i", 0.4979, 0.7055, 0.0591], ["H", "2i", -0.0045, 0.2893, 0.2139], ["H", "2i", 0.017, 0.1684, 0.9335], ["H", "2i", 0.1085, 0.1652, 0.5044], ["H", "2i", 0.1609, 0.763, 0.8636], ["H", "2i", 0.1519, 0.4395, 0.4958], ["H", "2i", 0.1544, 0.4961, 0.287], ["H", "2i", 0.2299, 0.1847, 0.767], ["H", "2i", 0.3045, 0.1106, 0.4029], ["H", "2i", 0.3428, 0.9519, 0.6056], ["H", "2i", 0.3725, 0.3589, 0.4306], ["H", "2i", 0.3635, 0.609, 0.6178], ["H", "2i", 0.3801, 0.6837, 0.0738], ["H", "2i", 0.4629, 0.34, 0.1649], ["H", "2i", 0.5, 0.2366, 0.7228], ["N", "2i", 0.0606, 0.2058, 0.0158], ["N", "2i", 0.0909, 0.8419, 0.2552], ["N", "2i", 0.0977, 0.9868, 0.2844], ["N", "2i", 0.2736, 0.2739, 0.1015]], "relaxed_in": "r²SCAN+rVV10", "starting_structure": "a measured one from the Crystallography Open Database"}, "ground_state": {"method": "r²SCAN+rVV10", "program": "dft", "energy_above_hull_meV_per_atom": 170, "band_gap_eV": 3.55, "magnetic_order": "none"}, "notes_on_the_results": {"notes": ["Spin–orbit coupling doesn't change the gap in r²SCAN on this structure, and so is taken not to change HSE06's.", "The remaining notes are on the crystal's structure and ground state.", "Its volume ends 9% smaller than in the measured structure from which it began. The calculation leaves out thermal and zero-point expansion."]}, "run_times": {"this_property": ["HSE06 single point with band energies (58 atoms, 12 k-points, bands at 6 k-points): 17 s on 16 vCPUs (AMD EPYC).", "r²SCAN single point, 2 runs (58 atoms): 11 s (3×3×3 k-mesh) and 37 s (90 k-points) on 16 vCPUs (Intel Xeon).", "r²SCAN single point with band energies, 2 runs (58 atoms, 3×3×3 k-mesh): 38 s (bands at 107 k-points) and 43 s (bands at 45 k-points) on 16 vCPUs (Intel Xeon).", "r²SCAN+SOC single point with band energies (58 atoms, 3×3×3 k-mesh, with a search for the band edges over many further k-points): 36 s on 16 vCPUs (Intel Xeon).", "Together these used 49 vCPU-minutes.", "Of these, the runs added for a study of the band edges with spin–orbit coupling (methods run: r²SCAN, r²SCAN+SOC) used 44 vCPU-minutes.", "A calculation may also rest on runs that weren't added for it."]}}